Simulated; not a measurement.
{"formula": "Y2MgSnO6", "space_group": "R3", "property": "spin–orbit splittings at the band edges", "method": {"name": "r²SCAN with spin–orbit coupling", "program": "dft", "known_error": "In our tests on 11 semiconductors with no atom heavier than tellurium, r²SCAN's split-off energies were typically 5% under the measured ones (in Carrier and Wei, arXiv:cond-mat/0403409), while its gaps are usually too narrow, and its spin splittings have had only one test against measurement (Sakano et al., arXiv:1205.3005)."}, "notes": ["The bands, and so the gap, were made self-consistent with spin–orbit coupling, with no atom moved.", "Coordinates of k are in the reciprocal axes of the conventional cell.", "The remaining notes are on the crystal's structure and ground state.", "The gap in r²SCAN is typically 20 to 30% too narrow, by our tests."], "values": {"r²SCAN_gap_without_the_coupling_eV": 4.45, "r²SCAN_gap_with_the_coupling_eV": 4.45, "valence_top_at": "zone-boundary point k = (0, 0.5, 1)", "conduction_bottom_at": "Γ", "valence_spin_splitting_meV": 0, "valence_spin_splitting_coefficient_α_eV_Å": "under 0.05", "conduction_spin_splitting_meV": 0, "conduction_spin_splitting_coefficient_α_eV_Å": "under 0.05"}, "structure": {"cell": {"a": 5.532, "c": 14.169}, "sites": [["Y", "3a", 0, 0, 0], ["Y", "3a", 0, 0, 0.5001], ["Mg", "3a", 0, 0, 0.2222], ["Sn", "3a", 0, 0, 0.7188], ["O", "9b", 0.0628, 0.3497, 0.7886], ["O", "9b", 0.0645, 0.7068, 0.2894]], "relaxed_in": "r²SCAN", "starting_structure": "a calculated one from the Alexandria database"}, "ground_state": {"method": "r²SCAN", "program": "dft", "energy_above_hull_meV_per_atom": 67, "magnetic_order": "none"}, "notes_on_the_results": {"notes": ["Without the coupling, neither edge is a threefold level that lies clear of the other bands, so no split-off energy is given.", "Spins at the valence edge: the band's two branches lie within 1 meV of each other. Near the zone-boundary point k = (0, 0.5, 1) they have no splitting that is linear in k, or one with a coefficient under 0.05 eV Å. The fit gives about 0.040, which is too small to be resolved here.", "Spins at the conduction edge: the band's two branches lie within 1 meV of each other. Near Γ they have no splitting that is linear in k, or one with a coefficient under 0.05 eV Å. The fit gives about 0.010, which is too small to be resolved here."]}, "run_times": {"this_property": ["r²SCAN+SOC single point with band energies (10 atoms, 4×4×4 k-mesh, with a search for the band edges over many further k-points): 12 s on 16 vCPUs (AMD EPYC)."]}}